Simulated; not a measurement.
{"film": "amorphous In–Ga oxide (In:Ga = 3:1)", "defect": "one added H", "method": "Plane-wave PAW DFT in VASP 6.6.1, with the potentials In_d, Ga_d_GW, Zn, O and H, at 450 eV, in a periodic amorphous cell of about 72 metal atoms, made self-consistent at the one k-point (¼, ¼, ¼). Each run begins with a rough one in PBEsol, which in a charged cell gives a BRMIX warning, as it starts from neutral atoms. Every run is a single point at a structure that r²SCAN relaxed in our DFT code, in a cell that a learned potential had quenched. A defect's structure is a minimum from a search about one site. It needn't be the lowest there, nor its charge the stable one. The cell has one defect for about 100 O, and a uniform background cancels any charge. Its O are matched to the perfect film's by the least movement, which also names any vacant site, and a distance from the defect is from the nearest of that site and its H. r²SCAN and LAK are meta-GGAs, and HSE06 is a screened hybrid. A shift is a core electron's binding energy, as XPS sees it, less its element's mean in the perfect cell. An initial-state shift has no hole, and is that of the depth of r²SCAN's 1s level, for the metals too. A shift with the hole comes from the cost in total energy of taking an electron from one atom's O 1s, In 3d, Ga 2p or Zn 2p shell and out of the cell, while the valence electrons relax, without spin, and the atoms and the other core electrons are held. That cost less the 1s level's depth is set against its mean over eight O, or two atoms of that metal, drawn at random from the perfect cell, and the difference is added to the initial-state shift. A defect's cell is aligned with the perfect one on the levels of the half of the atoms that lie furthest from the defect. The atoms described are any hydroxyl's O, the nearest metal to any H on metal and, where electrons are trapped, the nearby metal or pair of metals whose spheres gain most s electrons in r²SCAN. Beside an H, those must also match the metals that hold the electrons in our DFT code. If that leaves no O or no metal, the most changed one is added, which is that within 4 Å whose 1s level the defect moves most, up or down. In, Ga and Zn count as bonded to O within 2.65, 2.35 and 2.5 Å, and to H within 2.45, 2.2 and 2.25, and H to O within 1.3.", "film's_making": "The film is modelled by 8 cubic, periodic and stoichiometric cells of 180 atoms, with no surface and no hydrogen of their own. A learned potential cooled each from a melt, at 10 K/ps from 1,900 to 700 K, at no pressure. r²SCAN relaxed the cells to zero pressure, though a cube keeps a shear stress of about 1 GPa, and aged them: it put a vacancy (neutral, and +2) or a proton at each O, or a hydride beside each metal atom, relaxed, undid that and relaxed again, and kept any form that was over 0.04 eV lower with no O–O or metal–metal bond. A wider search can still find lower ones. A sputtered or ALD film isn't made so, and its structure may differ.", "known_errors": "An initial-state shift can have the wrong sign beside a defect: in our first 450 or so defects, r²SCAN's hole added 0.4 to 1.0 eV at a hydroxyl, and took 0.3 to 1.0 eV from a metal with trapped electrons, 0.2 ± 0.1 from a hydride's metal and 0.1 ± 0.2 from an O beside a vacancy. Beside a charged defect that was alone, with no free carriers, the shifts would be roughly 0.2 eV higher for each positive charge and lower for each negative one, which can be 100% of them, and that isn't added. The few drawn atoms leave the zero of the shifts with a hole unsure by about 0.04 eV, or 8% of a shift of 0.5 eV. In five defects' cells, a cutoff of 600 eV or four k-points moved r²SCAN's shifts by at most 0.01 eV, or 2% of their mean size. Between gases, such shifts were within about 5% of those of PySCF with all electrons, though each metal had only two or three gases. No larger cell was tried, and no second code has repeated a film.", "lab_check": "Against hydroxyls' measured O 1s shifts in eight crystalline hydroxides and oxyhydroxides, r²SCAN's were 14% (0.16 eV) off on average, mostly too small, which passes our bar of 25%. LAK's and HSE06's were 12% off. In amorphous InGaZnO₄, ZnGa₂O₄ and ZnAl₂O₄, seven separations of O 1s from a metal's line, less the same in that metal's own oxide, were 92% (0.23 eV) off in r²SCAN, which misses that bar, though the sources themselves scatter by 0.1 to 0.3 eV. The shifts of metal–metal bonds in GaSe and InSe had the right sign and were 33% too small, but are too few for a test. No shift at a vacancy or a hydride was checked.", "series": "XPS shifts: added H atoms in amorphous In–Ga oxide (In:Ga = 3:1)", "cell": {"name": "cell 6, site 172", "atoms_with_no_defect": "In54 Ga18 O108", "side_Å": 13.28, "film's_density_g/cm³": 6.51}, "charge": "+1", "hydrogen_is": "a hydroxyl", "atoms_within_4_Å_of_the_defect_or_described_below,_by_their_numbers_in_this_cell,_xyz_in_Å": "H 180: 0.00 0.00 0.00; O 164: -0.61 0.43 -0.63; O 105: 0.69 0.54 1.72; Ga 63: -2.41 -0.15 0.32; O 172: -1.56 -1.59 1.34; In 39: -0.34 2.34 1.08; In 41: 2.49 0.80 0.84; O 113: 0.14 -2.43 -1.27; In 22: -0.93 -0.79 -2.52; O 127: 2.41 0.77 -1.22; O 91: -1.96 1.17 1.75; O 103: 2.57 -1.44 0.44; In 48: 2.10 -1.51 -1.64; O 118: -2.52 -1.34 -1.18; In 17: -0.63 -0.24 3.05; O 104: 1.66 2.72 0.43; In 5: 1.28 2.62 -1.69; O 109: -0.68 3.18 -0.94; In 11: -1.52 -3.06 -0.18; Ga 67: -2.08 2.24 -1.79; O 74: -3.25 1.27 -0.71; O 133: 0.93 -0.91 -3.36; In 13: 1.66 -2.50 2.03; O 124: -1.37 1.30 -3.20; O 90: 0.20 -2.13 3.38", "atoms": [{"line": "O 1s of atom 164", "is": "a hydroxyl's O", "neighbours_(and_how_many_O_each_metal_has)": "Ga at 2.11 Å (6 O), In at 2.27 Å (6 O), In at 2.57 Å (6 O); H at 0.974 Å", "from_the_defect_Å": 0.97, "in_the_perfect_film": "Ga at 1.97 Å (5 O), Ga at 2.05 Å (6 O), In at 2.33 Å (6 O), In at 2.33 Å (6 O)", "moved_from_there_Å": 0.47, "initial-state_shift_in_r²SCAN_eV": 0.41, "of_which_the_change_from_the_perfect_film_eV": 0.8, "shift_with_the_hole_eV": {"r²SCAN": 1.14, "LAK": 1.28, "HSE06": 1.1}}, {"line": "In 3d of atom 39", "is": "the most changed metal within 4 Å", "neighbours": "O at 2.11, 2.12, 2.14, 2.17, 2.21 and 2.57 Å; nearest metal In at 3.22 Å", "from_the_defect_Å": 2.6, "in_the_perfect_film": "O at 2.13, 2.13, 2.15, 2.15, 2.30 and 2.33 Å; nearest metal Ga at 3.16 Å", "moved_from_there_Å": 0.07, "initial-state_shift_in_r²SCAN_eV": 0.2, "of_which_the_change_from_the_perfect_film_eV": 0.27, "shift_with_the_hole_eV": {"r²SCAN": 0.23, "LAK": 0.25, "HSE06": 0.22}}], "other_atoms_within_4_Å": {"columns": "the atom (and its neighbours), its distance from the defect in Å, its initial-state shift in r²SCAN, and the change in that from the perfect film, in eV", "rows": ["O 105 (In3) 1.93 -0.43 0.30", "Ga 63 (6 O) 2.43 -0.40 0.12", "O 172 (In3Ga) 2.59 -0.33 0.12", "In 41 (5 O) 2.75 -0.24 0.15", "O 113 (In4) 2.75 -0.17 0.17", "In 22 (6 O) 2.80 -0.14 0.03", "O 127 (In4) 2.81 -0.12 0.02", "O 91 (In3Ga) 2.88 -0.06 0.15", "O 103 (In4) 2.98 0.34 -0.02", "In 48 (6 O) 3.06 -0.34 0.06", "O 118 (In3Ga) 3.09 -0.54 0.05", "In 17 (6 O) 3.12 -0.66 0.13", "O 104 (In4) 3.22 -0.08 0.14", "In 5 (5 O) 3.37 0.45 0.07", "O 109 (In2Ga, was In3Ga) 3.39 0.64 0.25", "In 11 (6 O) 3.43 -0.13 0.16", "Ga 67 (4 O, was 5 O) 3.54 0.32 0.17", "O 74 (Ga3, was Ga4) 3.56 0.40 0.21", "O 133 (In3) 3.60 -0.64 0.04", "In 13 (5 O) 3.62 -0.03 -0.01", "O 124 (In2Ga) 3.72 0.69 0.34", "O 90 (In3) 4.00 -0.43 0.03"]}, "initial-state_shifts_in_r²SCAN_of_the_cell's_107_O_other_than_a_hydroxyl's": {"mean_change_from_the_perfect_film_of_the_13_within_4_Å_eV": 0.14, "greatest_eV": {"here": 0.88, "at_the_same_sites_in_the_perfect_film": 0.85}, "number_over_+0.8_eV": {"here": 3, "at_the_same_sites_in_the_perfect_film": 3}}, "rough_addition_to_the_shifts_beside_the_defect_if_it_were_alone,_with_no_background_or_free_carriers,_as_a_point_charge_in_the_film's_calculated_static_permittivity_eV": 0.17, "mean_seconds_for_one_hole_on_16_vCPUs,_with_the_last_two_starting_from_r²SCAN's_orbitals": {"the start in PBEsol": 294, "r²SCAN": 454, "LAK": 592, "HSE06": 2738}, "run_times": ["r²SCAN ground state, with core levels and field gradients, in VASP, 2 runs (180 to 181 atoms): 853 to 1,051 s each on 16 vCPUs (AMD EPYC).", "single points with a core hole in r²SCAN, then LAK, then HSE06, in VASP, 2 runs (181 atoms): 3,437 to 4,721 s each on 16 vCPUs (AMD EPYC).", "LAK ground state, with core levels and field gradients, in VASP (181 atoms): 867 s on 16 vCPUs (AMD EPYC).", "HSE06 ground state, with core levels and field gradients, in VASP (181 atoms): 3,857 s on 16 vCPUs (AMD EPYC)."]}